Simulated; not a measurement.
{"material": "A monolayer of SnTe, of SnS's type, at −2% strain along x (with y held)", "series": ["A monolayer of SnTe: the strain along x (with y held) changes"], "method": "Plane-wave PAW DFT in VASP, with static nuclei and a dipole correction, for a free-standing layer. It's relaxed in r²SCAN+rVV10 at 500 eV and 10×10 k-points, and everything is relaxed again in each of r²SCAN, PBEsol and LDA. In r²SCAN+rVV10 and r²SCAN, in which some of its forms have small gaps, the energies of its path and forms are instead from single points on those structures, with 20×20 k-points. The strain is from each method's own relaxed lattice (positive is tensile), and is held. No larger cell was tried, so an antipolar or other form could lie lower. HSE06 gives single points on the r²SCAN+rVV10 structures, at 500 eV and 10×10 k-points. Levels are generalised Kohn–Sham ones, on the mesh and the lines of symmetry, or for HSE06 on its mesh and at the main method's edges and valleys. Spin–orbit coupling is left out unless it's named, and starts with spin were tried in r²SCAN+rVV10. The layer's type of structure is assumed, and it may never have been made in that form. The polar form is tested by shaking it and relaxing it again without symmetry, in one cell. A reversal is the same in every cell, on the polar form's lattice. Its path is a climbing-image elastic band without symmetry, by way of the lowest of several forms that lie midway between the polarities. Any other of those that lies under that band's top gets a band too, and the lowest top, to within 1%, is the barrier. It's tested for a lower way beside it, by its curvatures or, if it's a midway form, by a shake. HSE06's barrier is only the highest of its energies at the summits and wells of r²SCAN+rVV10's path, and not its own saddle's. Real layers switch by nuclei and moving walls, so the barrier gives no coercive field or Curie temperature. The FFT grids are set by hand, so that compared runs share them, and VASP warns wherever one is under its accurate size.", "definitions": "The layer has two puckered planes, in a rectangular cell of 4 atoms. Its polar shift is the metals' along x (armchair), against the chalcogens that they face across the layer. The polarisation is the dipole per area, from Berry phases on the straight way from no shift, and the effective charge is a metal's share of that dipole over the shift. The barrier is the top of the path over the polar form, with that form's lattice held.", "known_errors": ["Against measurements, r²SCAN+rVV10's mean absolute error, as a share of their mean, is 0.4% for lattice constants (16 values; 8% in changes between like cases, with 15 of 16 the right way; mark met); 21% for polar displacements in the types of NbOI₂ and CuInP₂S₆ (8 values, mostly too low; 33% in changes between like cases, with 5 of 5 the right way; mark missed); 5% for the metals' pairing in NbOI₂'s type (3 values, mostly too high; 16% in changes between like cases, with 3 of 3 the right way; mark met); and it's right on whether one cell is polar, antipolar or centred for 17 of 17 compounds (mark met). The marks are our own, and were set beforehand. Nearly all those measurements are of bulk crystals, and some at room temperature. They don't include the lattices of SnS, SnSe, GeS or GeSe, on which the methods differ far more.", "Polarisations and barriers weren't checked against measurements. In an early sample of these monolayers, r²SCAN+rVV10's barriers differ from the RPA's by 4.6% (4 cases, mostly above, and 8% at worst). A barrier depends steeply on the lattice. Repeats with other shakes and four times the search found no lower form, and moved the relaxed barriers by up to 0.2 meV a cell in SnS, GeSe and In₂Se₃, and 2.5 meV (0.9%) in CuInP₂S₆.", "In an early sample, Quantum ESPRESSO differs from VASP by 0.1% (2 cases, mostly below, and 0.8% at worst) in the polarisation, and 3.0% (2 cases, and 47% at worst) in the barrier. Each such percentage is the sum of the differences' sizes over the sum of the values'. A later case can differ by more than the sample's worst.", "Band edges and gaps weren't checked against measurements. These methods' gaps, HSE06's included, are usually under a free layer's quasiparticle gap."], "doubts": ["Some of these results are doubtful; see the notes after them."], "verdict": {"r²SCAN+rVV10": "The polar form is a local minimum.", "r²SCAN": "The polar form is a local minimum.", "PBEsol": "It has no polar well of 0.1 meV a cell or more.", "LDA": "It has no polar well of 0.1 meV a cell or more.", "methods_agree_on_whether_it_has_a_stable_polar_form": "no"}, "form_relaxed_from_a_polar_start": {"r²SCAN+rVV10": {"lattice_A": [4.513, 4.501], "thickness_A": 3.09}, "r²SCAN": {"lattice_A": [4.596, 4.505], "thickness_A": 3.05}, "PBEsol": {"lattice_A": [4.384, 4.473], "thickness_A": 3.18}, "LDA": {"lattice_A": [4.347, 4.436], "thickness_A": 3.15}, "r²SCAN+rVV10_bonds_A": ["Sn: 1 Te at 2.90, 2 Te at 3.10, 2 Te at 3.29"], "tension_along_x_and_y_N_per_m": {"r²SCAN+rVV10": [-0.53, -0.4], "r²SCAN": [-0.4, -0.34], "PBEsol": [-1.03, -0.58], "LDA": [-1.1, -0.62]}, "effective_charge_e": {"r²SCAN+rVV10": 7.0, "r²SCAN": 6.5}, "gap_eV": {"r²SCAN+rVV10": 0.821, "r²SCAN": 0.94, "PBEsol": 0.316, "PBEsol with spin–orbit coupling": 0.204, "LDA": 0.275}, "valence_and_conduction_edges_against_the_vacuum_above_eV": {"r²SCAN+rVV10": [-4.11, -3.288], "r²SCAN": [-4.186, -3.247], "PBEsol": [-3.778, -3.462], "PBEsol with spin–orbit coupling": [-3.745, -3.542], "LDA": [-3.884, -3.609]}, "their_places": {"r²SCAN+rVV10": ["0.80 of the way from Γ to X", "0.83 of the way from Γ to X"], "PBEsol with spin–orbit coupling": ["0.80 of the way from Γ to Y", "0.80 of the way from Γ to X"]}}, "other_forms'_energies_on_that_lattice_meV_per_cell": {"with the shift turned along y": {"r²SCAN+rVV10": 0.58, "r²SCAN": 9.36}, "with the cell's two metals shifted opposite ways": {"r²SCAN+rVV10": "relaxes to no shift", "r²SCAN": "relaxes to no shift", "PBEsol": "relaxes to no shift", "LDA": "relaxes to no shift"}, "relaxed from a start with the two planes slid opposite ways, and the metals close together between the chalcogens": {"r²SCAN+rVV10": 184.86, "r²SCAN": 162.43, "PBEsol": 267.88, "LDA": 271.62}}, "reversal_with_the_lattice_held": {"barrier_meV_per_cell": {"r²SCAN+rVV10": 0.75, "r²SCAN": 9.36}, "methods_agree_that_the_top_is_above_the_polar_form": "yes", "route": {"r²SCAN+rVV10": "By the form with the shift turned along y, which is its top to within 0.5 meV.", "r²SCAN": "By the form with the shift turned along y, which is its top to within 0.5 meV."}, "r²SCAN+rVV10_path": {"note": "The second half is the first one's image.", "distance_over_all_atoms_A": [0.0, 0.03, 0.08, 0.13, 0.16, 0.2], "energy_meV_per_cell": [0.0, 0.1, 0.5, 0.7, 0.7, 0.6], "bonds_at_the_top_A": ["Sn: 1 Te at 2.90, 1 Te at 3.07, 1 Te at 3.17, 1 Te at 3.22, 1 Te at 3.31"], "largest_force_left_at_the_top_eV_per_A": 0.002}}, "r²SCAN+rVV10_structure_relaxed_from_a_polar_start": {"cell_A": [[4.513, 0.0, 0.0], [0.0, 4.5005, 0.0], [0.0, 0.0, 18.0]], "fractional_positions": {"Sn": "0.0578 0.0000 0.5750; 0.5578 0.5000 0.4250", "Te": "0.5270 0.5000 0.5858; 0.0270 0.0000 0.4142"}}, "notes_on_the_results": {"doubts": ["HSE06's energy with no polar shift isn't given, since at its coarser settings r²SCAN+rVV10's is 3.00 meV, in place of 2.13.", "In PBEsol and LDA the form with slid planes has little or no gap, so its energy depends more on the k-mesh."]}, "run_times": ["r²SCAN+rVV10 relaxation in VASP (4 atoms): 463 s on 32 vCPUs (AMD EPYC).", "r²SCAN+rVV10 relaxation in VASP, 8 runs (4 atoms): 254 to 1,187 s each on 16 vCPUs (AMD EPYC).", "r²SCAN+rVV10 single point and bands in VASP (4 atoms): 119 s on 32 vCPUs (AMD EPYC).", "r²SCAN+rVV10 elastic band in VASP, 2 runs (4 atoms): 598 to 1,912 s each on 32 vCPUs (AMD EPYC, Intel Xeon).", "r²SCAN+rVV10 Berry phases in VASP (4 atoms): 437 s on 32 vCPUs (AMD EPYC).", "r²SCAN+rVV10 single points in VASP, 10 runs (4 atoms): 98 to 293 s each on 32 vCPUs (AMD EPYC, Intel Xeon).", "r²SCAN relaxation in VASP, 8 runs (4 atoms): 208 to 1,034 s each on 16 vCPUs (AMD EPYC, Intel Xeon).", "r²SCAN single point and bands in VASP (4 atoms): 99 s on 32 vCPUs (AMD EPYC).", "r²SCAN elastic band in VASP (4 atoms): 1,037 s on 32 vCPUs (AMD EPYC).", "r²SCAN Berry phases in VASP (4 atoms): 325 s on 32 vCPUs (AMD EPYC).", "r²SCAN single points in VASP, 10 runs (4 atoms): 87 to 335 s each on 32 vCPUs (AMD EPYC, Intel Xeon).", "PBEsol relaxation in VASP, 5 runs (4 atoms): 37 to 445 s each on 8 vCPUs (AMD EPYC, Intel Xeon).", "PBEsol single point and bands in VASP (4 atoms): 53 s on 16 vCPUs (AMD EPYC).", "PBEsol single point and bands with spin–orbit coupling in VASP (4 atoms): 226 s on 32 vCPUs (Intel Xeon).", "PBEsol relaxation in VASP (4 atoms): 440 s on 16 vCPUs (AMD EPYC).", "LDA relaxation in VASP, 5 runs (4 atoms): 80 to 412 s each on 8 vCPUs (AMD EPYC, Intel Xeon).", "LDA single point and bands in VASP (4 atoms): 68 s on 16 vCPUs (Intel Xeon).", "LDA relaxation in VASP (4 atoms): 303 s on 16 vCPUs (AMD EPYC).", "HSE06 single point in VASP, 4 runs (4 atoms): 1,970 to 6,128 s each on 32 vCPUs (AMD EPYC, Intel Xeon).", "r²SCAN+rVV10 single points with spin in VASP, 2 runs (4 atoms): 406 to 566 s each on 16 vCPUs (AMD EPYC).", "HSE06 Berry phases in VASP (4 atoms): 5,488 s on 16 vCPUs (Intel Xeon)."]}